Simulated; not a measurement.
{"material": "In(101) on TiSi-ended Ti₅Si₃(10−11) (Mn₅Si₃ structure)", "family": "metal films on silicides and a germanide", "design": {"metal": "In(101)", "substrate": "Ti5Si3(10-11):TiSi"}, "interface": "In(101) on TiSi-ended Ti₅Si₃(10−11) (Mn₅Si₃ structure)", "metal_structure": "body-centred tetragonal", "model": "A clean film on a clean face, at 0 K. It is strained to a common cell with at least six of its atoms to a layer, and never to a smaller one or a multiple of that, even where the two lattices match, so it usually meets the face at many different sites. The work of adhesion is the work to part them, or twice the metal's surface energy if that is less. The contact angle follows from it by the Young–Dupré equation.", "method": "r²SCAN+rVV10 with PAW at 450 eV, in the DFT code. The learned potential PET-MAD searched for the face's reconstruction and the film's placing, and DFT relaxed the lowest that it found, with the ceramic's lower half held and the film's outer layers rigid. There is no dipole correction. Each material's crystal and surface energy, and an insulator's band edges, were calculated once beforehand, and aren't among this design's timed runs.", "check_against_measurements": {"summary": "No measurement of wetting was found for these crystals, so the values are unchecked. On insulating oxides and halides, the same method's changes were 0.73 J/m² off, against 0.84 for predicting none.", "properties": {}}, "known_limit": "The work to part is the strained film's, while the metal's surface energy is the unstrained one. The contact angle, the cap on the work of adhesion and any interface energy therefore mix the two, and may be biased where the strain changes the film's area by over 5%, as it does in this cell. The size of that bias wasn't calculated.", "warnings": ["This face's ending names its highest atoms, or an ionic crystal's highest cation, which needn't make up its whole outer plane."], "caution": "Some of these results are doubtful; see the notes after them.", "work_of_adhesion_J_per_m2": 1.03, "work_to_part_J_per_m2": 1.99, "work_to_part_before_sides_relax_J_per_m2": 2.41, "work_to_part_by_PET_MAD_J_per_m2": 1.66, "given_back_as_sides_relax_J_per_m2": {"film": 0.33, "ceramic": 0.09}, "contact_angle_degrees": 0, "metal_surface_energy_J_per_m2": 0.52, "ceramic_surface_energy_mean_of_both_faces_J_per_m2": 2.6, "first_layer_above_highest_ceramic_atom_angstrom": 1.57, "first_layer_to_nearest_ceramic_atom": {"In–Ti": {"least_angstrom": 2.81, "mean_angstrom": 2.91, "film_atoms": 12, "film_atoms_near_the_least": 12, "near_means_within_angstrom": 0.35}, "In–Si": {"least_angstrom": 2.71, "mean_angstrom": 3.04, "film_atoms": 12, "film_atoms_near_the_least": 9, "near_means_within_angstrom": 0.35}}, "in_the_top_angstrom_of_a_cell_of_the_bare_face": "3 Ti and 3 Si", "area_angstrom2": 122.1, "film_principal_strains": [0.0494, 0.0204], "angle_as_laid_between_film_shortest_in_plane_bond_and_face_shortest_repeat_degrees": 23.8, "k_mesh": [3, 2, 1], "crystals": ["Ti₅Si₃ is indexed in P63/mcm, with a = 7.432 Å, c = 5.100 Å, as DFT relaxed it. It started from the Crystallography Open Database's entry 1541130, which PET-MAD relaxed first."], "structure_relaxed_by_PET_MAD": {"cell_angstrom": [[-5.95, 6.771, 0.0], [-12.077, -6.771, 0.0], [0.0, 0.0, 31.933]], "elements": ["Ti", "Ti", "Ti", "Ti", "Si", "Si", "Ti", "Ti", "Ti", "Ti", "Si", "Si", "Ti", "Ti", "Si", "Si", "Ti", "Ti", "Ti", "Ti", "Si", "Si", "Ti", "Ti", "Ti", "Ti", "Si", "Si", "Ti", "Ti", "Si", "Si", "Ti", "Ti", "Ti", "Ti", "Si", "Si", "Ti", "Ti", "Ti", "Ti", "Si", "Si", "Ti", "Ti", "Si", "Si", "Ti", "Ti", "Ti", "Ti", "Si", "Si", "Ti", "Ti", "Ti", "Ti", "Si", "Si", "Ti", "Ti", "Si", "Si", "Ti", "Ti", "Ti", "Ti", "Si", "Si", "Ti", "Ti", "Ti", "Ti", "Si", "Si", "Ti", "Ti", "Si", "Si", "Ti", "Ti", "Ti", "Ti", "Si", "Si", "Ti", "Ti", "Ti", "Ti", "Si", "Si", "Ti", "Ti", "Si", "Si", "In", "In", "In", "In", "In", "In", "In", "In", "In", "In", "In", "In", "In", "In", "In", "In", "In", "In", "In", "In", "In", "In", "In", "In", "In", "In", "In", "In", "In", "In", "In", "In", "In", "In", "In", "In", "In", "In", "In", "In", "In", "In", "In", "In", "In", "In", "In", "In"], "positions_angstrom": [[-3.651, 2.605, 5.5], [-12.665, 2.605, 5.5], [-10.896, -4.0, 5.7], [-7.832, 2.77, 5.7], [-3.85, 0.12, 5.846], [-12.864, 0.12, 5.846], [-1.268, 0.476, 5.846], [-10.282, 0.476, 5.846], [-5.739, 4.661, 6.399], [-8.802, -2.11, 6.399], [-7.718, 0.254, 6.165], [-16.731, 0.254, 6.165], [-14.76, -1.541, 6.44], [-5.746, -1.541, 6.44], [-13.372, -3.731, 6.533], [-10.308, 3.04, 6.533], [-5.732, 1.572, 7.215], [-14.746, 1.572, 7.215], [-11.75, -1.807, 7.283], [-8.686, 4.964, 7.283], [-4.104, 3.46, 7.873], [-7.168, -3.311, 7.873], [-2.686, 1.252, 7.895], [-11.7, 1.252, 7.895], [-11.771, -4.865, 8.243], [-8.707, 1.906, 8.243], [-9.792, -0.498, 8.226], [-6.728, 6.273, 8.226], [-16.212, -0.82, 8.548], [-7.198, -0.82, 8.548], [-13.636, -0.396, 8.6], [-4.622, -0.396, 8.6], [-6.443, 3.924, 9.23], [-9.506, -2.847, 9.23], [-13.966, -2.857, 9.218], [-10.902, 3.914, 9.218], [-6.73, 1.439, 9.786], [-9.794, -5.332, 9.786], [-4.148, 1.856, 9.914], [-13.162, 1.856, 9.914], [-11.693, -0.834, 10.229], [-2.68, -0.834, 10.229], [-1.565, 1.589, 10.231], [-10.578, 1.589, 10.231], [-17.672, -0.161, 10.554], [-8.658, -0.161, 10.554], [-4.212, 4.385, 10.652], [-7.276, -2.386, 10.652], [-11.704, -3.867, 11.257], [-8.641, 2.904, 11.254], [-14.641, -0.523, 11.218], [-5.631, -0.52, 11.217], [-10.059, -1.995, 11.837], [-6.994, 4.784, 11.822], [-5.606, 2.545, 11.906], [-8.667, -4.233, 11.903], [-14.668, -3.545, 12.272], [-11.599, 3.206, 12.256], [-3.685, 0.786, 12.227], [-12.699, 0.779, 12.247], [-1.092, 0.54, 12.576], [-10.106, 0.53, 12.57], [-7.521, 0.919, 12.639], [-10.573, -5.856, 12.638], [-12.391, -1.536, 13.279], [-3.391, -1.543, 13.248], [-4.787, 5.226, 13.247], [-7.826, -1.573, 13.216], [-12.739, -3.978, 13.916], [-9.671, 2.77, 13.91], [-7.118, 3.203, 13.898], [-10.158, -3.607, 13.923], [-5.579, 0.471, 14.212], [-14.591, 0.433, 14.251], [-4.534, 2.913, 14.311], [-7.554, -3.913, 14.288], [-2.612, 1.159, 14.56], [-11.602, 1.106, 14.599], [-10.124, -1.127, 14.548], [-7.12, 5.685, 14.598], [-14.642, -2.544, 15.238], [-5.591, -2.599, 15.22], [-8.49, 0.78, 15.201], [-11.568, -5.983, 15.178], [-12.948, -0.694, 15.863], [-3.944, -0.702, 15.727], [-11.535, -2.904, 16.108], [-8.495, 3.919, 16.12], [-5.498, 4.594, 16.211], [-8.434, -2.258, 16.13], [-6.496, 2.211, 16.147], [-9.522, -4.664, 16.2], [-4.015, 1.848, 16.689], [-12.948, 1.957, 16.771], [-13.455, -4.482, 16.498], [-10.313, 2.204, 16.478], [-28.959, -6.41, 17.984], [-26.229, -2.985, 18.888], [-22.562, -2.41, 18.31], [-19.851, -0.231, 17.524], [-25.968, -6.907, 18.516], [-23.291, -5.294, 19.301], [-19.302, -3.165, 18.716], [-15.677, -2.633, 18.392], [-28.387, -0.518, 17.382], [-24.508, -0.319, 17.158], [-22.614, 0.994, 19.339], [-18.373, 3.658, 18.853], [-28.186, -3.413, 21.202], [-24.164, -1.444, 20.929], [-20.693, -0.527, 20.967], [-18.198, 1.134, 20.647], [-25.205, -4.541, 21.316], [-21.622, -3.565, 21.165], [-17.733, -2.083, 21.013], [-27.502, -6.858, 21.17], [-27.214, -0.419, 20.744], [-24.852, 1.646, 21.188], [-20.722, 3.083, 21.068], [-30.41, -1.115, 21.122], [-29.857, -3.397, 23.734], [-26.837, -1.704, 23.734], [-23.818, -0.011, 23.734], [-20.799, 1.681, 23.734], [-26.867, -5.09, 23.734], [-23.848, -3.397, 23.734], [-20.828, -1.704, 23.734], [-17.809, -0.011, 23.734], [-29.827, -0.011, 23.734], [-26.808, 1.681, 23.734], [-23.788, 3.374, 23.734], [-32.846, -1.704, 23.734], [-28.675, -5.09, 26.433], [-25.656, -3.397, 26.433], [-22.637, -1.704, 26.433], [-19.617, -0.011, 26.433], [-25.686, -6.782, 26.433], [-22.666, -5.09, 26.433], [-19.647, -3.397, 26.433], [-16.628, -1.704, 26.433], [-28.646, -1.704, 26.433], [-25.626, -0.011, 26.433], [-22.607, 1.681, 26.433], [-31.665, -3.397, 26.433]]}, "structure_relaxed_by_DFT": {"cell_angstrom": [[-5.95, 6.771, 0.0], [-12.077, -6.771, 0.0], [0.0, 0.0, 31.933]], "elements": ["Ti", "Ti", "Ti", "Ti", "Si", "Si", "Ti", "Ti", "Ti", "Ti", "Si", "Si", "Ti", "Ti", "Si", "Si", "Ti", "Ti", "Ti", "Ti", "Si", "Si", "Ti", "Ti", "Ti", "Ti", "Si", "Si", "Ti", "Ti", "Si", "Si", "Ti", "Ti", "Ti", "Ti", "Si", "Si", "Ti", "Ti", "Ti", "Ti", "Si", "Si", "Ti", "Ti", "Si", "Si", "Ti", "Ti", "Ti", "Ti", "Si", "Si", "Ti", "Ti", "Ti", "Ti", "Si", "Si", "Ti", "Ti", "Si", "Si", "Ti", "Ti", "Ti", "Ti", "Si", "Si", "Ti", "Ti", "Ti", "Ti", "Si", "Si", "Ti", "Ti", "Si", "Si", "Ti", "Ti", "Ti", "Ti", "Si", "Si", "Ti", "Ti", "Ti", "Ti", "Si", "Si", "Ti", "Ti", "Si", "Si", "In", "In", "In", "In", "In", "In", "In", "In", "In", "In", "In", "In", "In", "In", "In", "In", "In", "In", "In", "In", "In", "In", "In", "In", "In", "In", "In", "In", "In", "In", "In", "In", "In", "In", "In", "In", "In", "In", "In", "In", "In", "In", "In", "In", "In", "In", "In", "In"], "positions_angstrom": [[-3.651, 2.605, 5.5], [-12.665, 2.605, 5.5], [-10.896, -4.0, 5.7], [-7.832, 2.77, 5.7], [-3.85, 0.12, 5.846], [-12.864, 0.12, 5.846], [-1.268, 0.476, 5.846], [-10.282, 0.476, 5.846], [-5.739, 4.661, 6.399], [-8.802, -2.11, 6.399], [-7.718, 0.254, 6.165], [-16.731, 0.254, 6.165], [-14.76, -1.541, 6.44], [-5.746, -1.541, 6.44], [-13.372, -3.731, 6.533], [-10.308, 3.04, 6.533], [-5.732, 1.572, 7.215], [-14.746, 1.572, 7.215], [-11.75, -1.807, 7.283], [-8.686, 4.964, 7.283], [-4.104, 3.46, 7.873], [-7.168, -3.311, 7.873], [-2.686, 1.252, 7.895], [-11.7, 1.252, 7.895], [-11.771, -4.865, 8.243], [-8.707, 1.906, 8.243], [-9.792, -0.498, 8.226], [-6.728, 6.273, 8.226], [-16.212, -0.82, 8.548], [-7.198, -0.82, 8.548], [-13.636, -0.396, 8.6], [-4.622, -0.396, 8.6], [-6.443, 3.924, 9.23], [-9.506, -2.847, 9.23], [-13.966, -2.857, 9.218], [-10.902, 3.914, 9.218], [-6.73, 1.439, 9.786], [-9.794, -5.332, 9.786], [-4.148, 1.856, 9.914], [-13.162, 1.856, 9.914], [-11.693, -0.834, 10.229], [-2.68, -0.834, 10.229], [-1.565, 1.589, 10.231], [-10.578, 1.589, 10.231], [-17.672, -0.161, 10.554], [-8.658, -0.161, 10.554], [-4.212, 4.385, 10.652], [-7.276, -2.386, 10.652], [-11.692, -3.874, 11.25], [-8.627, 2.901, 11.242], [-14.637, -0.524, 11.198], [-5.625, -0.525, 11.19], [-10.06, -1.997, 11.851], [-6.997, 4.784, 11.837], [-5.594, 2.545, 11.902], [-8.663, -4.235, 11.9], [-14.666, -3.546, 12.263], [-11.596, 3.199, 12.25], [-3.672, 0.771, 12.201], [-12.688, 0.769, 12.231], [-1.077, 0.546, 12.569], [-10.088, 0.524, 12.566], [-7.493, 0.904, 12.619], [-10.549, -5.876, 12.622], [-12.374, -1.548, 13.261], [-3.38, -1.552, 13.232], [-4.776, 5.211, 13.222], [-7.814, -1.585, 13.189], [-12.75, -3.977, 13.94], [-9.665, 2.764, 13.906], [-7.107, 3.176, 13.884], [-10.151, -3.635, 13.912], [-5.54, 0.46, 14.178], [-14.558, 0.434, 14.22], [-4.53, 2.906, 14.301], [-7.537, -3.922, 14.269], [-2.606, 1.144, 14.522], [-11.59, 1.094, 14.564], [-10.109, -1.15, 14.533], [-7.12, 5.667, 14.573], [-14.638, -2.541, 15.22], [-5.571, -2.588, 15.168], [-8.452, 0.775, 15.155], [-11.547, -5.98, 15.137], [-12.903, -0.714, 15.804], [-3.907, -0.718, 15.717], [-11.518, -2.918, 16.092], [-8.482, 3.888, 16.101], [-5.457, 4.569, 16.178], [-8.388, -2.275, 16.107], [-6.48, 2.195, 16.142], [-9.489, -4.68, 16.188], [-3.997, 1.82, 16.641], [-12.931, 1.908, 16.739], [-13.441, -4.47, 16.467], [-10.301, 2.18, 16.448], [-28.803, -6.487, 17.938], [-26.137, -2.891, 18.86], [-22.525, -2.444, 18.262], [-19.73, -0.236, 17.386], [-25.855, -7.146, 18.377], [-23.32, -5.379, 19.245], [-19.204, -3.169, 18.653], [-15.777, -2.76, 18.415], [-28.26, -0.551, 17.35], [-24.453, -0.343, 17.09], [-22.582, 0.907, 19.282], [-18.244, 3.607, 18.832], [-28.105, -3.303, 21.147], [-24.22, -1.394, 20.906], [-20.601, -0.406, 20.978], [-18.119, 1.199, 20.603], [-25.207, -4.57, 21.221], [-21.656, -3.516, 21.061], [-17.678, -2.017, 20.969], [-27.475, -6.763, 21.028], [-27.253, -0.3, 20.777], [-24.815, 1.707, 21.101], [-20.621, 3.124, 21.017], [-30.554, -1.202, 21.115], [-29.857, -3.388, 23.616], [-26.838, -1.695, 23.616], [-23.818, -0.003, 23.616], [-20.799, 1.69, 23.616], [-26.868, -5.081, 23.616], [-23.848, -3.388, 23.616], [-20.829, -1.695, 23.616], [-17.81, -0.003, 23.616], [-29.828, -0.003, 23.616], [-26.808, 1.69, 23.616], [-23.789, 3.383, 23.616], [-32.847, -1.695, 23.616], [-28.676, -5.081, 26.316], [-25.657, -3.388, 26.316], [-22.637, -1.695, 26.316], [-19.618, -0.003, 26.316], [-25.686, -6.774, 26.316], [-22.667, -5.081, 26.316], [-19.648, -3.388, 26.316], [-16.628, -1.695, 26.316], [-28.646, -1.695, 26.316], [-25.627, -0.003, 26.316], [-22.608, 1.69, 26.316], [-31.666, -3.388, 26.316]]}, "work_of_adhesion_is_capped": "The calculated work to part is larger than the metal's own work of cohesion, so the work of adhesion is the latter. The work to part is the interface's, and a margin of under about 0.1 J/m² doesn't settle which would break first.", "notes_on_the_results": {"warnings": ["The first layer's atoms have moved sideways against one another by 0.9 Å in rms, so that layer has turned or rearranged under the rest of the film, and the results are for that structure. In PET-MAD this placing takes 1.66 J/m² to part, against a median of 1.75 for all 16."]}, "run_times": ["search of a film's placings with PET-MAD (144 atoms): 228 s on 16 vCPUs (AMD EPYC).", "r²SCAN+rVV10 relaxation of a slab, 5 runs (48 to 144 atoms): 69 to 559 s each on 16 vCPUs (AMD EPYC, Intel Xeon)."]}